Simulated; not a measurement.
{"property": "XPS core-level shifts at a defect", "host": "crystalline InGaZnO₄, with Ga and Zn ordered in rows", "formula": "InGaZnO4", "space_group": "P2/m", "defect": "a vacancy of In", "symbol": "v_In(-3)", "charge": -3, "series": ["Core-level shifts of the host's atoms around native defects in crystalline InGaZnO₄, with Ga and Zn ordered in rows"], "method": "Every value is calculated by DFT, and not measured, in the plane-wave PAW program VASP 6.6.1. The cell has 168 sites, on a lattice from r²SCAN in our DFT code, with one mean-value k-point, a cutoff of 410 eV, a finer grid for the density than usual and the PAW files Ga_d_GW, In_d, O and Zn. The start is the lowest state of this charge in an earlier search of many sites, shapes and spins, in r²SCAN and HSE06. Its relaxation is in the meta-GGA r²SCAN, as a closed shell. That state's bonds, charges and core levels are used to choose at most three atoms, within 5.5 Å of the defect. On that structure, r²SCAN, the screened hybrid HSE06 and the GGA PBEsol give each one's binding energy as the difference of two total energies (ΔSCF), without and with a whole core hole. Its electron leaves the cell, the valence electrons relax, and the atoms and the other core electrons are held. The hole has no spin, and there is no spin–orbit coupling. Such an energy holds a constant of the PAW file, so only its shift is given, from a reference in the same supercell. Our own code aligns each cell with the perfect one by its far atoms' core levels, and takes out the potential of a charged defect's images, as Kumagai and Oba's point charges (Phys. Rev. B 89, 195205) in the crystal's calculated static permittivity. Bader charges are from critic2, with the smooth valence density summed in the whole density's basins, so they can differ from all-electron ones. The warm-ups start from neutral atoms' density, which in a charged cell draws a harmless warning from VASP's mixer (BRMIX).", "definitions": "A positive shift is to a higher binding energy. It's that between two peaks of one sample, with one Fermi level, in the limit of few defects. A defect that moves the Fermi level also moves all the peaks together, which isn't counted. A charged defect's own potential is counted, with no screening by free carriers or by a nearby defect of the other sign. The initial-state part is from the Kohn–Sham core level in the ground state, and the screening part is the rest, which is negative where the electrons screen the hole better than at the reference. The final state is the one that an SCF with a closed shell reached, and there are no satellites, widths or intensities. Few atoms lie beside a dilute defect, so a shift doesn't show that its peak could be seen. A small v is a vacancy.", "lab_check": "This method missed its lab check, whose mark was a mean miss of 25%. On 36 shifts of a host's atom with one or two known bonds changed, r²SCAN's mean miss was 0.63 eV, or 56% of the measured shifts' mean size (59% in HSE06 and 52% in PBEsol). Of the 34 that were measured at 0.3 eV or more, it gave 33 the right sign and 1 almost no shift, but it gave the smaller shift of Si–H in silicon the wrong sign. All are lines of O, C, Si, Ge or As, so no metal's line was checked, and none was measured at a lone defect in a bulk crystal. They are of the same bond at a surface, at an interface or in a film, where its strain, screening and charge differ. Our shift was too large in 13 of the 14 where our defect was charged (mostly O–H), and too small in 15 of the 22 where it was neutral. On 6 shifts between two forms of a guest, mostly in heavily doped or implanted samples, r²SCAN's mean miss was 2.55 eV (89%), with every sign right. Most of that miss is from two shifts in SiO₂ between forms of opposite charge, which it made about 2.5 times too large.", "known_error": "In our tests in r²SCAN, a cell about twice as large moved 35 shifts at 16 charged defects by a mean 0.02 eV (1.5% of their mean size) and at most 0.08, and 12 shifts at 6 neutral ones by a mean 0.04 eV (6%) and at most 0.15, at a deep defect in silicon. A cutoff of 600 eV with harder PAW files for the light elements moved 20 shifts by a mean 0.01 eV (0.7%). Like atoms' core levels in the perfect cells differ by up to 0.04 eV, and mostly by under 0.01, so a shift of under 0.1 eV means little. Searching 61 defects again, with three times the random moves, found a lower state at 7 of their 183 stable charges (4%).", "lines": [{"line": "O 1s", "atom": "O1", "which": "the O whose bonds the defect changes most, or one of several such, which is on or near a site of its own, 2.4 Å from the nearest part of the defect", "neighbours_in_r²SCAN": "1 Zn at 1.88 Å and 2 In at 2.06 Å", "Bader_charge_in_r²SCAN_e": -1.26, "against": "the line of O on the same kind of site in the perfect crystal", "shift_eV": {"r²SCAN": -1.8, "HSE06": -1.85, "PBEsol": -1.73}, "shift_from_the_mean_line_of_all_its_sites_eV": {"r²SCAN": -2.04, "HSE06": -2.09, "PBEsol": -1.97}, "agreement_between_methods": "The three methods agree on the sign. They span 0.12 eV, or 7% of their mean size.", "parts_in_r²SCAN_eV": {"initial_state": -1.94, "screening": 0.14}, "alignment_and_images_included_in_r²SCAN_eV": -0.92, "reference_sites_in_r²SCAN": [{"share": 0.25, "neighbours": "2 Ga at 1.88 to 2.15 Å and 2 Zn at 1.97 to 1.98 Å", "Bader_charge_e": -1.3, "shift_from_the_mean_eV": 0.07}, {"share": 0.25, "neighbours": "2 Ga at 1.89 to 1.90 Å and 2 Zn at 1.99 to 2.34 Å", "Bader_charge_e": -1.3, "shift_from_the_mean_eV": 0.27}, {"is_this_atom's": true, "share": 0.25, "neighbours": "1 Zn at 1.98 Å and 3 In at 2.15 to 2.17 Å", "Bader_charge_e": -1.28, "shift_from_the_mean_eV": -0.24}, {"share": 0.25, "neighbours": "1 Ga at 1.94 Å and 3 In at 2.21 to 2.23 Å", "Bader_charge_e": -1.3, "shift_from_the_mean_eV": -0.1}]}, {"line": "In 3d", "atom": "In12", "which": "of the In at and around the defect, the one with the largest initial-state shift, which is on or near a site of its own, 3.2 Å from the nearest part of the defect", "neighbours_in_r²SCAN": "6 O at 2.06 to 2.32 Å", "Bader_charge_in_r²SCAN_e": 1.93, "against": "the line of In on the same kind of site in the perfect crystal", "shift_eV": {"r²SCAN": -1.21, "HSE06": -1.23, "PBEsol": -1.15}, "shift_from_the_mean_line_of_all_its_sites_eV": {"r²SCAN": -1.23, "HSE06": -1.25, "PBEsol": -1.17}, "agreement_between_methods": "The three methods agree on the sign. They span 0.08 eV, or 7% of their mean size.", "parts_in_r²SCAN_eV": {"initial_state": -1.22, "screening": 0.01}, "alignment_and_images_included_in_r²SCAN_eV": -0.9, "reference_sites_in_r²SCAN": [{"is_this_atom's": true, "share": 0.5, "neighbours": "6 O at 2.17 to 2.23 Å", "Bader_charge_e": 1.94, "shift_from_the_mean_eV": -0.03}, {"share": 0.5, "neighbours": "6 O at 2.15 to 2.21 Å", "Bader_charge_e": 1.94, "shift_from_the_mean_eV": 0.03}]}, {"line": "Zn 2p", "atom": "Zn16", "which": "of the Zn at and around the defect, the one with the largest initial-state shift, which is on or near a site of its own, 3.5 Å from the nearest part of the defect", "neighbours_in_r²SCAN": "5 O at 1.88 to 2.39 Å", "Bader_charge_in_r²SCAN_e": 1.32, "against": "the line of Zn in the perfect crystal", "shift_eV": {"r²SCAN": -0.92, "HSE06": -0.93, "PBEsol": -0.89}, "agreement_between_methods": "The three methods agree on the sign. They span 0.04 eV, or 4% of their mean size.", "parts_in_r²SCAN_eV": {"initial_state": -0.9, "screening": -0.02}, "alignment_and_images_included_in_r²SCAN_eV": -0.91, "reference_sites_in_r²SCAN": [{"neighbours": "5 O at 1.97 to 2.34 Å", "Bader_charge_e": 1.33}]}], "structure_in_r²SCAN": {"shape": "A 6-fold site of In is empty. The empty site of In is of kind 2 of 2, which has 6 O at 2.15 to 2.21 Å in the perfect crystal.", "largest_force_eV_per_Å": 0.03, "triplet_above_the_closed_shell_at_this_structure_and_k_point_eV": 2.52, "nearest_and_most_shifted_atoms": {"columns": "atom, x, y and z (Å from the defect's middle), Bader charge (e), and initial-state shift (eV; In 3d, O 1s and Zn 2p) from its own site in the perfect crystal, or for one of the defect's own atoms from its reference", "rows": ["O1 -1.855 -1.060 -1.105 -1.26 -1.94", "O2 1.857 1.060 1.104 -1.26 -1.94", "O3 0.026 2.151 -1.218 -1.29 -1.72", "O4 -0.025 -2.153 1.217 -1.29 -1.71", "O5 -1.890 1.060 1.236 -1.29 -1.71", "O6 1.893 -1.060 -1.235 -1.29 -1.71", "In7 -1.588 2.749 0.006 +1.94 -1.09", "In8 1.589 -2.749 -0.007 +1.94 -1.09", "In9 1.637 2.790 0.002 +1.93 -1.20", "In10 -1.636 -2.792 -0.005 +1.93 -1.20", "In11 -3.244 -0.016 0.006 +1.93 -1.22", "In12 3.246 0.016 -0.006 +1.93 -1.22", "O13 0.066 0.030 -3.319 -1.30 -0.78", "O14 -0.064 -0.031 3.320 -1.30 -0.77", "Zn15 1.643 0.948 2.972 +1.32 -0.90", "Zn16 -1.645 -0.946 -2.973 +1.32 -0.90"]}, "primitive_cell_Å": ["6.6346 0.0248 0.0275", "-1.6479 2.8543 0.0000", "1.6985 0.9806 8.6074"], "supercell_matrix": [[-2, -3, 1], [0, 3, -1], [-1, -3, -1]], "nearest_image_Å": 13.2}, "run_times": ["r²SCAN relaxation in VASP, with core levels and a triplet's single point (167 atoms): 2,172 s on 16 vCPUs (AMD EPYC).", "r²SCAN relaxation of the perfect cell in VASP, with core levels (168 atoms): 1,183 s on 16 vCPUs (AMD EPYC).", "r²SCAN single point in VASP, and its Bader charges in critic2, 2 runs (167 to 168 atoms): 633 to 760 s each on 16 vCPUs (AMD EPYC).", "r²SCAN single points without a core hole and with each, in VASP, from a semilocal warm-up, 4 runs (167 to 168 atoms): 1,094 to 4,280 s each on 16 vCPUs (AMD EPYC).", "HSE06 single point without a core hole, in VASP, from a semilocal warm-up, 2 runs (167 to 168 atoms): 3,063 to 3,777 s each on 16 vCPUs (AMD EPYC).", "HSE06 single point with a core hole, in VASP, from a semilocal warm-up, 10 runs (167 to 168 atoms): 2,747 to 3,736 s each on 16 vCPUs (AMD EPYC, Intel Xeon).", "PBEsol single points without a core hole and with each, in VASP, from a semilocal warm-up, 4 runs (167 to 168 atoms): 609 to 3,202 s each on 16 vCPUs (AMD EPYC).", "PBEsol single point without a core hole, in VASP, from a semilocal warm-up (168 atoms): 293 s on 16 vCPUs (AMD EPYC)."]}